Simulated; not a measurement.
{"formula": "AgHg2AlS4", "space_group": "I-42m", "property": "band gap", "method": {"name": "HSE06, without phonons or spin–orbit coupling, but for the values that name the coupling", "program": "dft", "known_error": "In our tests on 80 compounds of Cu or Ag, HSE06 missed the measured gap by 0.35 eV on average, and was usually too narrow."}, "notes": ["The change that spin–orbit coupling makes to the gap is from HSE06 made self-consistent with it.", "Coordinates of k are in the reciprocal axes of the conventional cell."], "structure": {"cell": {"a": 5.837, "c": 11.054}, "sites": [["Ag", "2a", 0, 0, 0], ["Hg", "4d", 0, 0.5, 0.25], ["Al", "2b", 0, 0, 0.5], ["S", "8i", 0.2283, 0.2283, 0.3865]], "relaxed_in": "r²SCAN", "starting_structure": "a calculated one, made by putting other elements into a structure from the Materials Project or the Crystallography Open Database and relaxing it with the learned potential PET-OMat"}, "values": {"band_gap_eV": 1.57, "gap_type": "direct", "valence_top_at": "Γ", "conduction_bottom_at": "Γ", "least_direct_gap_eV": 1.57, "band_gap_with_spin_orbit_eV": 1.54, "gap_type_with_spin_orbit": "indirect", "least_direct_gap_with_spin_orbit_eV": 1.57}, "ground_state": {"method": "r²SCAN", "program": "dft", "energy_above_hull_meV_per_atom": 22, "band_gap_eV": 0.87, "band_gap_with_spin_orbit_eV": 0.84, "magnetic_order": "none"}, "notes_on_the_results": {"notes": ["The valence bands are as high at a point near k = (0.53, 0, 0.03), to within 0.01 eV."]}, "run_times": {"this_property": ["HSE06 single point with band energies, 2 runs (8 atoms): 12 s (16 k-points, bands at 1 k-point) and 50 s (75 k-points, bands at 2 k-points) on 16 vCPUs (AMD EPYC).", "HSE06+SOC single point with band energies (8 atoms, 16 k-points, bands at 1 k-point): 41 s on 16 vCPUs (AMD EPYC).", "Together these used 27 vCPU-minutes."]}}